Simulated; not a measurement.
{"formula": "BaSn3Te4", "space_group": "Cmmm", "property": "Seebeck coefficient against doping and temperature", "of": {"carriers": "holes"}, "method": {"name": "Boltzmann equation at a constant relaxation time, on HSE06's bands with spin–orbit coupling, as our own script fitted them to its levels and r²SCAN's", "program": "The DFT code and BoltzTraP2 26.3.1", "known_error": "In our tests on 16 doped crystals with gaps under 1 eV in r²SCAN, it missed 66 measured coefficients by 20 μV/K in the median, and nine in ten by under 70."}, "notes": ["BoltzTraP2 interpolated the bands from 318 k-points that symmetry leaves distinct, and misses further points near the edges by about 5 meV.", "Each mass is that of one parabolic band with as many holes and the same conductivity or Seebeck coefficient. Those are of the holes alone, and count the undoped crystal's own among them.", "The values without an axis are for grains of all orientations side by side.", "While one sign of carrier conducts, the coefficient depends on how the relaxation time changes with energy, and not on its length. The second set of values has scattering in proportion to the density of states, which in doped crystals missed measurements by more, nearly always falling short, and sometimes had the wrong sign.", "Doping only moves the Fermi level in the static crystal's bands, which is crude at 10²¹ per cm³. Phonon drag and polarons are left out, and whether the crystal can be so doped or so heated isn't calculated.", "The remaining notes are on the crystal's structure and ground state.", "The ground state's two gaps alone don't show whether spin–orbit coupling has inverted the bands.", "With spin–orbit coupling a gap in r²SCAN+rVV10 is usually too narrow, unless the bands are inverted, so it needn't be nearer the real one than the gap without."], "caution": "Some of these results are doubtful; see the notes after them.", "values": {"net_doping_per_cm3": [1e+18, 1e+19, 1e+20, 1e+21], "seebeck_coefficient_microvolt_per_K": {"300 K": [234, 105, 102, 50], "600 K": [411, 259, 180, 87], "900 K": [102, 371, 245, 117]}, "seebeck_coefficient_with_scattering_by_density_of_states_microvolt_per_K": {"300 K": [141, 32, -53, -15], "600 K": [261, 101, -20, -46], "900 K": [22, 178, 42, -50]}, "seebeck_coefficient_by_axis_microvolt_per_K": {"a": {"300 K": [259, 116, 105, 50], "600 K": [430, 274, 184, 92], "900 K": [72, 380, 253, 124]}, "b": {"300 K": [228, 98, 102, 61], "600 K": [401, 253, 187, 96], "900 K": [27, 366, 252, 122]}, "c": {"300 K": [224, 102, 101, 44], "600 K": [403, 250, 172, 77], "900 K": [185, 366, 234, 107]}}, "conductivity_over_relaxation_time_1e18_per_ohm_m_s": {"300 K": [0.3, 2.5, 13, 67], "600 K": [0.19, 1.6, 10, 56], "900 K": [0.31, 0.97, 7.6, 45]}, "conductivity_over_relaxation_time_by_axis_1e18_per_ohm_m_s": {"a": {"300 K": [0.23, 2.3, 14, 70], "600 K": [0.18, 1.6, 11, 59], "900 K": [0.33, 0.99, 7.9, 49]}, "b": {"300 K": [0.23, 1.8, 8.5, 52], "600 K": [0.14, 1.2, 7.2, 42], "900 K": [0.25, 0.7, 5.4, 34]}, "c": {"300 K": [0.43, 3.3, 17, 80], "600 K": [0.26, 2.2, 13, 65], "900 K": [0.34, 1.2, 9.4, 53]}}, "undoped_seebeck_coefficient_microvolt_per_K": {"300 K": 84, "600 K": 21, "900 K": -66}, "undoped_seebeck_coefficient_with_scattering_by_density_of_states_microvolt_per_K": {"300 K": 80, "600 K": -1, "900 K": -72}, "undoped_seebeck_coefficient_by_axis_microvolt_per_K": {"a": {"300 K": -173, "600 K": -57, "900 K": -94}, "b": {"300 K": 24, "600 K": -52, "900 K": -138}, "c": {"300 K": 351, "600 K": 152, "900 K": 25}}, "undoped_conductivity_over_relaxation_time_1e18_per_ohm_m_s": {"300 K": 0.00018, "600 K": 0.033, "900 K": 0.31}, "undoped_conductivity_over_relaxation_time_by_axis_1e18_per_ohm_m_s": {"a": {"300 K": 0.00018, "600 K": 0.036, "900 K": 0.34}, "b": {"300 K": 0.00015, "600 K": 0.027, "900 K": 0.26}, "c": {"300 K": 0.00021, "600 K": 0.036, "900 K": 0.32}}, "undoped_carriers_of_each_sign_per_cm3": {"300 K": 310000000000000.0, "600 K": 8.5e+16, "900 K": 1.2e+18}, "fermi_level_below_the_valence_band_top_eV": {"300 K": [0.02, 0.12, 0.26, 0.4], "600 K": [-0.08, 0.05, 0.2, 0.38], "900 K": [-0.2, -0.07, 0.12, 0.34]}, "conductivity_mass_in_electron_masses": {"300 K": [0.094, 0.11, 0.21, 0.42], "600 K": [0.15, 0.17, 0.27, 0.51], "900 K": [0.29, 0.3, 0.37, 0.62]}, "seebeck_mass_in_electron_masses": {"300 K": [0.13, 0.18, 0.8, 1.7], "600 K": [0.28, 0.36, 0.86, 1.5], "900 K": [0.69, 0.73, 1.0, 1.5]}, "highest_power_factor_over_relaxation_time_1e10_W_per_m_K2_s": {"300 K": 23, "600 K": 52, "900 K": 69}, "doping_at_that_power_factor_per_cm3": {"300 K": 4e+20, "600 K": 4e+20, "900 K": 5e+20}, "seebeck_coefficient_at_that_power_factor_microvolt_per_K": {"300 K": 82, "600 K": 127, "900 K": 153}, "with_a_coefficient_of_at_least_100_microvolt_per_K": {"highest_power_factor_over_relaxation_time_1e10_W_per_m_K2_s": {"300 K": 18}, "doping_at_that_power_factor_per_cm3": {"300 K": 2e+20}, "seebeck_coefficient_at_that_power_factor_microvolt_per_K": {"300 K": 100}}, "gap_of_these_bands_eV": 0.41}, "structure": {"cell": {"a": 9.276, "b": 13.056, "c": 4.595}, "sites": [["Ba", "2a", 0, 0, 0], ["Sn", "2b", 0.5, 0, 0], ["Sn", "4f", 0.25, 0.25, 0.5], ["Te", "4h", 0.2671, 0, 0.5], ["Te", "4i", 0, 0.2589, 0]], "relaxed_in": "r²SCAN+rVV10", "starting_structure": "a calculated one from the Alexandria database"}, "ground_state": {"method": "r²SCAN+rVV10", "program": "dft", "energy_above_hull_meV_per_atom": 63, "magnetic_order": "none"}, "notes_on_the_results": {"notes": ["The bands are r²SCAN's, corrected by a fit to HSE06's own levels at 40 k-points. Near the edges the fit misses a point that is left out of it by about 4 meV, on average.", "The bands have a gap of 0.41 eV, against a gap of 0.23 eV in r²SCAN with spin–orbit coupling. HSE06 was made self-consistent on a thin k-mesh, which can widen a narrow gap by about 0.05 eV.", "Within 0.3 eV of their top, the valence bands have maxima at Γ (one valley), at the zone-boundary point k = (0, 1, 0.5) (one valley, 0.04 eV lower), at the zone-boundary point k = (0.5, 0.5, 0) (2 valleys, 0.21 eV lower), at the zone-boundary point k = (0, 1, 0) (one valley, 0.26 eV lower) and further off at other points. Here k is in the reciprocal axes of the conventional cell. Valleys with a barrier of under 15 meV between them count as one.", "The undoped crystal's own electrons and holes change the coefficient by 10 μV/K or more up to 10¹⁹ per cm³ at 900 K, and the second set's often at heavier doping and lower temperature too. Those values hang on the gap, and on giving electrons and holes the same relaxation time.", "The undoped values hang on the gap, and the coefficient above all on the assumption that electrons and holes have the same relaxation time. At 600 K the two sets disagree even in its sign, so the bands alone don't settle it. At 300 and 600 K they hold only for a perfect crystal, since a real one's defects can outnumber so few carriers.", "The highest power factor is sought among the dopings of 10¹⁷ to 10²¹ per cm³ that give the coefficient the carriers' own sign, and leave the Fermi level within 0.5 eV of the gap. At 300 K its coefficient is under 100 μV/K in size, so the carriers' own conduction of heat would leave a poor thermoelectric.", "The remaining notes are on the crystal's structure and ground state.", "In r²SCAN+rVV10, a gap as narrow as this crystal's is often half the real one, or less."]}, "run_times": {"this_property": ["r²SCAN single point, 2 runs (8 atoms): 8 s (32 k-points) and 19 s (128 k-points) on 4 vCPUs (AMD EPYC).", "r²SCAN single point with band energies (8 atoms, 105 k-points, bands at 86 k-points): 10 s on 16 vCPUs (AMD EPYC).", "r²SCAN single point with band energies (8 atoms, 105 k-points, bands at 8 k-points): 13 s on 4 vCPUs (AMD EPYC).", "r²SCAN+SOC single point with band energies, 9 runs (8 atoms, 80 k-points): from 15 s (bands at 6 k-points) to 59 s (bands at 118 k-points) on 16 vCPUs (Intel Xeon), summing to 4.6 min.", "Gaussian-process model of a hybrid's correction to the bands, 3 runs: 1 s each on 4 vCPUs (AMD EPYC), summing to 3 s.", "HSE06+SOC single point with band energies, 2 runs (8 atoms, 12 k-points, light settings): 2.1 min (bands at 19 k-points) and 2.8 min (bands at 15 k-points) on 16 vCPUs (Intel Xeon).", "BoltzTraP2, band interpolation and Boltzmann transport (8 atoms, 6 bands, 318 irreducible k-points): 8 s on 4 vCPUs (AMD EPYC).", "BoltzTraP2, band interpolation and search for valleys (8 atoms, 6 bands, 318 irreducible k-points): 6 s on 4 vCPUs (AMD EPYC).", "Together these used 2.6 vCPU-hours."]}}